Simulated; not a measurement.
{"title": "On bare wurtzite ZnO(10-10), one Zn atom takes 2 CH₃COO", "sort": "removal by an acid", "process": "A model of a step in thermal atomic layer etching. Materials and reagents are varied systematically, so this pair needn't be a known or workable etch.", "surface": "bare wurtzite ZnO(10-10). The reacting atom is one of the top Zn atoms, chosen for its low coordination. It starts with 3 O as neighbours.", "notation": "Each energy is that of its equation's right side less the left, so it's negative where energy is released. What isn't in square brackets is a gas.", "series": [{"series": "On oxides, a metal atom takes 2 CH₃COO", "what_changes": "the surface", "here": "bare wurtzite ZnO(10-10)"}, {"series": "On bare wurtzite ZnO(10-10), one Zn atom takes 2 of an anionic ligand", "what_changes": "the ligand", "here": "CH₃COO"}, {"series": "On bare wurtzite ZnO(10-10), one Zn atom takes one CH₃COO after another", "what_changes": "their number", "here": 2}, {"series": "On oxides, a metal atom takes as many CH₃COO as its valence", "what_changes": "the surface", "here": "bare wurtzite ZnO(10-10)"}], "method": {"slab": "The slab was cut from the bulk crystal, with 4 bilayers, of which the lowest 2 are held. Its back is bare and relaxed. For this record DFT relaxed all but the 64 held atoms of the slab's 128 (Zn₆₄O₆₄), in a periodic cell of 12.23 by 12.23 Å at 116° (1.34 nm²) that is 30 Å high.", "dft": "Plane-wave PAW DFT in our DFT code, with a cutoff of 570 eV (around which the plane waves fade out), the Γ point alone, Gaussian smearing of 0.02 eV and a dipole correction. Each gas is one molecule in a box, at the same cutoff. Structures were converged on r²SCAN+rVV10's own forces, to 0.03 eV/Å unless a doubt says otherwise, by our optimiser, in which a learned potential only chooses the next point. Each energy is then a single point with a search for lower electronic states, magnetic ones included. The values in HSE06-D3(BJ), rev-vdW-DF2, RPBE and ωB97M-V are such single points on r²SCAN+rVV10's structures, and not those methods' own minima or saddles. RPBE has no dispersion term, so can put a state that dispersion binds, as it does a large adsorbed molecule, far too high.", "search": "Each changed surface was searched with the potential PET-MAD-S 1.6, learned from r²SCAN without spin, with D3(BJ) added, in 432 to 480 relaxations from random starts, short hot dynamics, ligands placed anew, hops of anions and hops of protons. Only forms in which every ligand is whole and bonded to the reacting atom, and no other metal atom has moved by over 1.6 Å, were counted. Those counts include a deeper search, from new starts and with more moves of anions, for the surface with 1 CH₃COO on its Zn atom and 1 H on its O atoms, the surface with 2 CH₃COO on its Zn atom and 2 H on its O atoms and the surface without its Zn atom and with 2 H in its place. The vacancy was also searched without the limit on moves, which gained 0.1 eV at most. More starts were then made from these states' forms and their relatives' (with other ligands, or more or fewer, on this slab or a like one), and most were first relaxed and ranked with a second learned potential. Such a start led DFT to the given form of [the surface with 2 CH₃COO on its Zn atom and 2 H on its O atoms]. This record's counts and times leave out that ranking, and the starts that weren't kept. Molecules' shapes and spins were searched with the learned potential OrbMol-v2. DFT relaxed the lowest one or few of each, and its own lowest is given. A lower form may exist.", "crystal": "The bulk crystal is ZnO in the space group P6_3mc, relaxed in r²SCAN+rVV10, with a 7×7×4 mesh of k-points."}, "known_errors": ["This sort missed our check against whether acetylacetone etches oxide powders continuously, a little or not at all, which tests only an order. Over 9 cases, the energy of an atom's whole removal from one flat face in r²SCAN+rVV10 put 7 of 20 like pairs (35%) in the measured order, where the mark was 75% and chance gives 50%. So these energies alone don't tell which oxides an acid etches. No other acid was tested. Split afterwards, 4 of 6 pairs of one valence were right, but only 3 of the other 14. The likely reason is that these energies lack the entropy of the gas that is used up, and so favour a metal that takes more ligands.", "A search with twice the effort and another seed led DFT to a form of one of the changed surfaces over 0.1 eV lower in 11 of 46 repeated cases (by up to 1.33 eV). Those repeats were made without any deeper search. On halides, slabs with 1.5 to 2.1 times the atoms changed 12 cases' energies by 0.076 eV on average (2.1% of their mean size), and by at most 0.22. VASP, on the same structures and where it found the same total moments, changed 26 cases' energies by 0.035 eV on average (1.3% of their mean size), and by at most 0.18. A finer k-mesh changed 24 cases' energies by 0.007 eV on average (0.2% of their mean size), and by at most 0.08.", "With two or more ligands on the atom, one search alone can miss a far lower form. ", "Molecules and crystals passed our check of the changes between like cases, against measured or tabulated enthalpies, which include the vibrations that these energies lack. r²SCAN+rVV10's mean errors, with their shares of the enthalpies' mean size, were 0.17 eV (5%) for 19 sublimations of halides, 0.10 eV (9%) for 13 gaseous dimers and adducts, 0.31 eV (33%) for 9 gas reactions that each exchange two to four F for Cl (half of it from InF₃ alone) and 0.33 eV (35%) for 4 reactions that form gaseous acetylacetonates. In the first two groups its values mostly lie above the enthalpies. On r²SCAN+rVV10's structures the four shares were 4, 8, 50 and 52% in HSE06-D3(BJ); 11, 10, 39 and 46% in rev-vdW-DF2; 43, 42, 41 and 53% in RPBE; 4, 5, 35 and 24% in ωB97M-V.", "Energies are electronic ones, extrapolated to no smearing, with no zero-point, thermal or entropy terms and no spin–orbit coupling. They hold for this slab and coverage, and the slab's size wasn't varied for this case.", "These are differences between minima. No barrier was calculated, nor any decomposition of the ligands, and each gas is the one written molecule, though some would condense or form larger ones."], "values": [{"quantity": "energy to take up the last ligand from its acid", "definition": "[the surface with 1 CH₃COO on its Zn atom and 1 H on its O atoms] + CH₃COOH → [the surface with 2 CH₃COO on its Zn atom and 2 H on its O atoms]", "eV": {"r²SCAN+rVV10": -1.96, "HSE06-D3(BJ)": -1.84, "rev-vdW-DF2": -1.7, "RPBE": -0.77, "ωB97M-V": -2.06}, "agreement": "The 4 methods with dispersion agree on the sign, and span 0.36 eV, or 18% of r²SCAN+rVV10's value. RPBE, without dispersion, has the same sign as r²SCAN+rVV10."}, {"quantity": "energy for the atom to leave with its ligands", "definition": "[the surface with 2 CH₃COO on its Zn atom and 2 H on its O atoms] → [the surface without its Zn atom and with 2 H in its place] + Zn(CH₃COO)₂", "eV": {"r²SCAN+rVV10": 3.98, "HSE06-D3(BJ)": 3.9, "rev-vdW-DF2": 3.38, "RPBE": 1.68, "ωB97M-V": 4.05}, "agreement": "The 4 methods with dispersion agree on the sign, and span 0.67 eV, or 17% of r²SCAN+rVV10's value. RPBE, without dispersion, has the same sign as r²SCAN+rVV10."}, {"quantity": "energy of the whole removal from this site", "definition": "[the starting surface] + 2 CH₃COOH → [the surface without its Zn atom and with 2 H in its place] + Zn(CH₃COO)₂", "eV": {"r²SCAN+rVV10": -0.36, "HSE06-D3(BJ)": -0.27, "rev-vdW-DF2": -0.4, "RPBE": -0.58, "ωB97M-V": -0.43}, "agreement": "The 4 methods with dispersion agree on the sign, and span 0.16 eV, or 44% of r²SCAN+rVV10's value. RPBE, without dispersion, has the same sign as r²SCAN+rVV10."}, {"quantity": "energy of the whole removal from the bulk crystal", "definition": "[one Zn atom's share of the bulk crystal] + 2 CH₃COOH → Zn(CH₃COO)₂ + H₂O", "eV": {"r²SCAN+rVV10": 0.89, "HSE06-D3(BJ)": 0.89, "rev-vdW-DF2": 0.7, "RPBE": 0.18, "ωB97M-V": 0.83}, "agreement": "The 4 methods with dispersion agree on the sign, and span 0.19 eV, or 21% of r²SCAN+rVV10's value. RPBE, without dispersion, has the same sign as r²SCAN+rVV10."}], "notes": ["In the search for the surface with 2 CH₃COO on its Zn atom and 2 H on its O atoms, the learned potential met a form 0.46 eV below the given one, in which a ligand was no longer bonded to the reacting atom, and which DFT didn't calculate. That form was passed over, so the state may be metastable.", "With 2 CH₃COO, 1 of the surface's own O has changed site. That state's energy includes this, on which the methods can differ much."], "states": {"about": "All of these are r²SCAN+rVV10's, unless a key names another method. An atom's number is its place in the cell, and a bonded neighbour is any atom within about 1.3 times the sum of the covalent radii. A slab's gap and edges are those of the whole thin slab at its k-points, surface states and underside included, so they aren't the material's own. Where a molecule has no bound empty level, its LUMO is a state of its box. The dipole is the whole cell's, and is positive where its positive end is on top. Numbers differ from state to state. Positions are those of the reacting atom, its ligands and their bonded neighbours, or of the atoms around a vacancy, with the vacuum along +z.", "each": [{"state": "the starting surface", "formula": "Zn₆₄O₆₄", "bonded_neighbours_Å": {"Zn115": "O123 1.84, O107 1.91, O110 1.91"}, "bonds_that_tie_it_to_the_surface_Å": {"Zn115": [1.84, 1.91, 1.91]}, "bader_charges_e": {"Zn115": 1.25}, "gap_eV": {"r²SCAN+rVV10": 1.26, "HSE06-D3(BJ)": 2.55}, "band_edges_from_the_vacuum_eV": {"r²SCAN+rVV10": {"highest_filled": -5.91, "lowest_empty": -4.65}, "HSE06-D3(BJ)": {"highest_filled": -6.72, "lowest_empty": -4.17}}, "dipole_e_Å": -0.02, "positions_Å": "O107 -3.77 9.94 14.35; O110 -5.47 7.20 14.35; Zn115 -3.92 8.13 14.97; O123 -2.39 7.18 15.32"}, {"state": "the surface with 1 CH₃COO on its Zn atom and 1 H on its O atoms", "formula": "Zn₆₄C₂H₄O₆₆", "other_starts_relaxed_by_dft_lie_higher_by_eV": [0.15, 0.15, 0.41], "bonded_neighbours_Å": {"Zn115": "O123 1.90, O129 1.96, O107 1.99, O110 2.00", "H136": "O124 0.96"}, "bonds_that_tie_it_to_the_surface_Å": {"Zn115": [1.9, 1.99, 2.0]}, "ligands'_bonds_to_metal_atoms_Å": ["CH₃COO: O129–Zn115 1.96, O132–Zn116 1.93"], "rise_from_its_starting_place_Å": 0.4, "bader_charges_e": {"Zn115": 1.33, "O129": -1.26, "O132": -1.27, "sum over the ligands": -0.7}, "gap_eV": {"r²SCAN+rVV10": 1.29, "HSE06-D3(BJ)": 2.59}, "dipole_e_Å": 0.24}, {"state": "the surface with 2 CH₃COO on its Zn atom and 2 H on its O atoms", "formula": "Zn₆₄C₄H₈O₆₈", "other_starts_relaxed_by_dft_lie_higher_by_eV": [0.22, 0.32, 0.33, 0.4, 0.44], "bonded_neighbours_Å": {"Zn115": "O107 1.92, O110 1.94, O138 1.98, O134 2.09", "H129": "O128 0.97", "H130": "O123 0.96"}, "bonds_that_tie_it_to_the_surface_Å": {"Zn115": [1.92, 1.94]}, "ligands'_bonds_to_metal_atoms_Å": ["CH₃COO: O131–Zn114 2.04, O134–Zn99 2.29, O134–Zn102 2.25, O134–Zn115 2.09", "CH₃COO: O138–Zn115 1.98, O141–Zn116 1.99"], "rise_from_its_starting_place_Å": 0.37, "bader_charges_e": {"Zn115": 1.33, "O131": -1.25, "O134": -1.27, "O138": -1.27, "O141": -1.27, "sum over the ligands": -1.41}, "gap_eV": {"r²SCAN+rVV10": 1.31, "HSE06-D3(BJ)": 2.61}, "band_edges_from_the_vacuum_eV": {"r²SCAN+rVV10": {"highest_filled": -5.3, "lowest_empty": -3.99}, "HSE06-D3(BJ)": {"highest_filled": -6.17, "lowest_empty": -3.57}}, "dipole_e_Å": 0.45, "positions_Å": "Zn99 -0.90 8.38 14.30; Zn102 -2.75 5.30 14.39; O107 -3.75 9.93 14.27; O110 -5.43 7.25 14.43; Zn114 0.31 5.44 15.25; Zn115 -4.14 8.38 15.34; Zn116 -2.36 10.91 15.31; O123 -7.90 12.39 16.75; O128 -6.88 9.98 15.22; H129 -6.51 9.83 16.11; H130 -8.62 12.85 17.18; O131 -0.81 6.23 16.76; C132 -1.81 6.95 16.69; C133 -2.35 7.59 17.92; O134 -2.42 7.20 15.54; H135 -2.19 8.67 17.84; H136 -1.84 7.20 18.80; H137 -3.43 7.43 18.00; O138 -4.82 9.29 16.95; C139 -4.32 10.36 17.44; C140 -5.15 11.08 18.46; O141 -3.21 10.84 17.11; H142 -5.62 10.37 19.14; H143 -5.94 11.61 17.93; H144 -4.54 11.80 19.01"}, {"state": "CH₃COOH", "formula": "C₂H₄O₂", "bonded_neighbours_Å": {"H1": "O2 0.97"}, "bader_charges_e": {"H1": 0.59, "O5": -1.23}}, {"state": "the surface without its Zn atom and with 2 H in its place", "formula": "Zn₆₃H₂O₆₄", "other_starts_relaxed_by_dft_lie_higher_by_eV": [0.09, 0.2], "bonded_neighbours_Å": {"H128": "O122 0.96", "H129": "O110 0.98", "O107": "Zn115 1.88, Zn104 1.93, Zn83 1.93", "O110": "H129 0.98, Zn117 1.96, Zn103 2.04, Zn86 2.06", "O122": "H128 0.96, Zn102 1.93, Zn99 1.94"}, "gap_eV": {"r²SCAN+rVV10": 1.29, "HSE06-D3(BJ)": 2.58}, "dipole_e_Å": 0.09, "positions_Å": "O107 -3.80 9.80 14.37; O110 -5.43 7.28 14.33; O122 -2.07 6.98 15.39; H128 -2.56 7.30 16.15; H129 -4.73 7.89 14.66"}, {"state": "Zn(CH₃COO)₂", "formula": "ZnC₄H₆O₄", "bonded_neighbours_Å": {"Zn1": "O9 2.00, O5 2.01, O2 2.01, O12 2.01, C10 2.33, C3 2.33"}, "bader_charges_e": {"Zn1": 1.33, "O2": -1.23, "O5": -1.23, "O9": -1.23, "O12": -1.23}, "homo_lumo_gap_eV": {"r²SCAN+rVV10": 6.02, "HSE06-D3(BJ)": 7.12}, "positions_Å": "Zn1 9.52 10.02 9.02; O2 9.93 8.07 8.81; C3 10.81 8.40 7.95; C4 11.61 7.36 7.24; O5 10.98 9.64 7.69; H6 11.10 7.13 6.30; H7 11.67 6.45 7.83; H8 12.60 7.74 7.00; O9 7.85 11.13 8.99; C10 8.24 11.64 10.09; C11 7.41 12.68 10.76; O12 9.34 11.26 10.59; H13 7.85 12.99 11.70; H14 6.41 12.29 10.92; H15 7.31 13.54 10.09"}, {"state": "H₂O", "formula": "H₂O", "bonded_neighbours_Å": {"H1": "O2 0.96"}, "bader_charges_e": {"H1": 0.57, "O2": -1.14}}]}, "run_times": ["r²SCAN+rVV10 relaxation in our DFT code, with the learned potential PET-MAD choosing the steps, 17 runs (128 to 144 atoms): 30 to 162 s each on 16 vCPUs (AMD EPYC, AMD EPYC 9755, Intel Xeon).", "r²SCAN+rVV10 single point in our DFT code, with a search for lower electronic states, 17 runs (128 to 144 atoms): 63 to 206 s each on 16 vCPUs (AMD EPYC, AMD EPYC 9755, Intel Xeon).", "search for low forms with the learned potential PET-MAD and D3(BJ), 6 runs (129 to 144 atoms): 715 to 3,831 s each on 16 vCPUs (AMD EPYC, Intel Xeon).", "search for low forms with the learned potential PET-MAD and D3(BJ), 3 runs (128 to 129 atoms): 1,437 to 2,413 s each on 32 vCPUs (AMD EPYC).", "rev-vdW-DF2 single point in our DFT code, with a search for lower electronic states, 5 runs (128 to 144 atoms): 40 to 146 s each on 16 vCPUs (AMD EPYC, AMD EPYC 9755, Intel Xeon).", "RPBE single point in our DFT code, with a search for lower electronic states, 5 runs (128 to 144 atoms): 31 to 98 s each on 16 vCPUs (AMD EPYC, AMD EPYC 9755).", "HSE06-D3(BJ) single point in our DFT code, with a search for lower electronic states, 3 runs (128 to 136 atoms): 13 to 19 s each on one H200.", "ωB97M-V single point in our DFT code, with a search for lower electronic states, 2 runs (128 to 144 atoms): 30 to 43 s each on one H100.", "ωB97M-V single point in our DFT code, with a search for lower electronic states, 3 runs (129 to 136 atoms): 30 to 35 s each on one H200.", "HSE06-D3(BJ) single point in our DFT code, with a search for lower electronic states, 2 runs (129 to 144 atoms): 18 to 26 s each on one H100.", "search for a molecule's low forms with the learned potential OrbMol-v2, 3 runs (3 to 15 atoms): 8 to 35 s each on 8 vCPUs (AMD EPYC, Intel Xeon).", "r²SCAN+rVV10 relaxation of a molecule in our DFT code, with the learned potential OrbMol-v2 choosing the steps, 3 runs (3 to 15 atoms): 14 to 33 s each on 16 vCPUs (AMD EPYC).", "r²SCAN+rVV10 single point of a molecule in our DFT code, with a search for lower electronic states, 2 runs (3 to 8 atoms): 32 to 40 s each on 8 vCPUs (AMD EPYC).", "rev-vdW-DF2 single point of a molecule in our DFT code, with a search for lower electronic states, 2 runs (3 to 8 atoms): 18 to 25 s each on 8 vCPUs (AMD EPYC).", "RPBE single point of a molecule in our DFT code, with a search for lower electronic states, 2 runs (3 to 8 atoms): 11 to 12 s each on 8 vCPUs (AMD EPYC).", "HSE06-D3(BJ) single point of a molecule in our DFT code, with a search for lower electronic states, 2 runs (3 to 8 atoms): 20 to 28 s each on 8 vCPUs (AMD EPYC).", "ωB97M-V single point of a molecule in our DFT code, with a search for lower electronic states, 2 runs (3 to 8 atoms): 66 to 117 s each on 8 vCPUs (AMD EPYC).", "r²SCAN+rVV10 single point of a molecule in our DFT code, with a search for lower electronic states (15 atoms): 60 s on 16 vCPUs (AMD EPYC).", "rev-vdW-DF2 single point of a molecule in our DFT code, with a search for lower electronic states (15 atoms): 30 s on 16 vCPUs (AMD EPYC).", "RPBE single point of a molecule in our DFT code, with a search for lower electronic states (15 atoms): 21 s on 16 vCPUs (AMD EPYC).", "HSE06-D3(BJ) single point of a molecule in our DFT code, with a search for lower electronic states (15 atoms): 11 s on one H200.", "ωB97M-V single point of a molecule in our DFT code, with a search for lower electronic states (15 atoms): 20 s on one H200.", "r²SCAN+rVV10 single point of the bulk crystal in our DFT code, with a search for lower electronic states (4 atoms): 4 s on 16 vCPUs (AMD EPYC).", "rev-vdW-DF2 single point of the bulk crystal in our DFT code, with a search for lower electronic states (4 atoms): 4 s on 16 vCPUs (AMD EPYC).", "RPBE single point of the bulk crystal in our DFT code, with a search for lower electronic states (4 atoms): 4 s on 16 vCPUs (AMD EPYC).", "HSE06-D3(BJ) single point of the bulk crystal in our DFT code, with a search for lower electronic states (4 atoms): 14 s on one H200.", "ωB97M-V single point of the bulk crystal in our DFT code, with a search for lower electronic states (4 atoms): 14 s on one H100."]}